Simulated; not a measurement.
{"formula": "LiMn2(P2O7)2", "space_group": "P1", "property": "orbital make-up of the electronic states", "method": {"name": "r²SCAN+U (U = 1.7 eV on Mn), with Löwdin's projections of the states", "program": "our DFT code", "known_error": "In our tests on eleven compounds of Cr to Ni, VASP's U, which acts on other orbitals than our DFT code's, gave the d states 1 to 9 points more of the valence edge, in one made the lowest empty state another band's, and moved the d states' centre up by up to 0.4 eV and the anion's p down by up to 0.6 in the five where those were compared, while another choice of orbitals often changes a share by 10 to 60% of itself."}, "notes": ["Our DFT code projects the states on free atoms' orbitals, made orthogonal by Löwdin's method, and our own script averages over energy, so counts and shares are approximate.", "A shell's centre is the mean energy of the middle 80% of its filled states, over all its element's atoms, and its marks are the means around their 10% and 90% points. Its count includes its share of the bonds, so a formally empty shell has one too.", "What a shell has below the lowest energy that is counted, as in the 2s bands of N, O and F, is left out, so its count can be short.", "Energies are from the valence-band top, and states are counted down to −12 eV. A shell may have gaps between its marks, so its centre is a mean and needn't be a level. Weight in a distant band can pull a mark far out, and the centre too.", "The U lowers the filled states of the shell that it acts on and raises the empty ones, so these figures depend on its size.", "The shares of the highest filled and the lowest empty state are means over any states that are degenerate with them. Those within 0.3 eV can differ, since a flatter band nearby can outweigh that state.", "The rest of the states lies in shells that aren't named, such as most elements' outer s, or in no orbital, as between the atoms. Most metals' empty p shells aren't projected on, so their neighbours' counts and shares take in part of that weight.", "The remaining notes are on the crystal's structure and ground state.", "In our tests on oxides, the gap in r²SCAN with a U missed measured ones by 0.5 eV on average, and was about as often too wide as too narrow.", "r²SCAN+U can choose the wrong magnetic order, or give one to a crystal that really has none."], "caution": "The crystal's structure or ground state is in some doubt; see the notes after the results.", "values": {"filled_shells": {"Mn 3d": {"electrons_per_atom": 4.8, "centre_eV": -4.53, "lower_mark_eV": -7.3, "upper_mark_eV": -1.4}, "P 3p": {"electrons_per_atom": 1.1, "centre_eV": -6.08, "lower_mark_eV": -9.4, "upper_mark_eV": -2.5}, "O 2p": {"electrons_per_atom": 5.0, "centre_eV": -3.77, "lower_mark_eV": -7.9, "upper_mark_eV": -1.1}}, "shares_within_0.3_eV_of_the_valence_band_top_percent": {"O 2p": 64, "Mn 3d": 31, "P 3p": 1, "the rest": 4}, "shares_within_0.3_eV_of_the_conduction_band_bottom_percent": {"Mn 3d": 46, "O 2p": 46, "P 3p": 1, "the rest": 7}, "shares_of_the_highest_filled_state_percent": {"O 2p": 66, "Mn 3d": 30, "the rest": 3}, "shares_of_the_lowest_empty_state_percent": {"Mn 3d": 48, "O 2p": 42, "P 3p": 2, "the rest": 8}, "other_spins_edge_below_the_valence_band_top_eV": 0.79, "other_spins_edge_above_the_conduction_band_bottom_eV": 1.67, "top_and_bottom_have_opposite_spins": false}, "structure": {"cell": {"a": 4.922, "b": 6.238, "c": 8.85, "alpha": 102.89, "beta": 101.19, "gamma": 103.38}, "sites": [["Li", "1a", 0.0208, 0.0052, 0.0056], ["Mn", "1a", 0.4567, 0.4245, 0.3364], ["Mn", "1a", 0.8782, 0.898, 0.5985], ["P", "1a", 0.0323, 0.4227, 0.5882], ["P", "1a", 0.288, 0.8865, 0.3326], ["P", "1a", 0.423, 0.837, 0.8219], ["P", "1a", 0.913, 0.467, 0.1061], ["O", "1a", 0.0807, 0.7422, 0.1599], ["O", "1a", 0.1608, 0.3509, 0.1468], ["O", "1a", 0.1211, 0.9118, 0.4561], ["O", "1a", 0.199, 0.3976, 0.4614], ["O", "1a", 0.1753, 0.9476, 0.8159], ["O", "1a", 0.2449, 0.5623, 0.7551], ["O", "1a", 0.4437, 0.1096, 0.3061], ["O", "1a", 0.5069, 0.7485, 0.3672], ["O", "1a", 0.6185, 0.8802, 0.982], ["O", "1a", 0.5709, 0.8765, 0.6903], ["O", "1a", 0.7359, 0.4412, 0.2268], ["O", "1a", 0.7751, 0.3875, 0.934], ["O", "1a", 0.8037, 0.5522, 0.5435], ["O", "1a", 0.8682, 0.1997, 0.6053]], "relaxed_in": "r²SCAN+U (U = 1.7 eV on Mn)", "starting_structure": "a calculated one from the Materials Project"}, "ground_state": {"method": "r²SCAN+U", "program": "our DFT code", "energy_above_hull_meV_per_atom": 78, "magnetic_order": "ferromagnetic", "kind_of_order_is_decided_in_this_method": false}, "notes_on_the_results": {"notes": ["The remaining notes are on the crystal's structure and ground state.", "The crystal's relaxation moved far from the starting structure.", "The magnetic order is undecided, since the lowest states are too close to rank with confidence.", "The gap depends on the order: in r²SCAN+U and on the same k-points, another state, with opposed spins and no net moment, has a gap that is 0.13 eV wider.", "The electrons with a U may settle in several states, and this is the lowest that a search found in this cell."]}, "run_times": {"this_property": ["Our DFT code, r²SCAN+U single point with density of states (21 atoms, 140 k-points, 840-point k-mesh for the density of states, spin-polarised): 8.4 min on 16 vCPUs (Intel Xeon)."]}}